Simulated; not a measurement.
{"formula": "PbPdUO6", "space_group": "P-31c", "property": "orbital make-up of the electronic states", "method": {"name": "r²SCAN, with Löwdin's projections of the states", "program": "our DFT code", "known_error": "In our tests on 61 crystals, our DFT code and VASP agreed within 0.05 eV on a centre and 1 point on a share nine times in ten, but another choice of orbitals often changes a share by 10 to 60% of itself, and typically moves a centre by 0.1 eV, or by 0.3 for an early metal's d and 0.7 for a metal's p."}, "notes": ["Our DFT code projects the states on free atoms' orbitals, made orthogonal by Löwdin's method, and our own script averages over energy, so counts and shares are approximate.", "A shell's centre is the mean energy of the middle 80% of its filled states, over all its element's atoms, and its marks are the means around their 10% and 90% points. Its count includes its share of the bonds, so a formally empty shell has one too.", "What a shell has below the lowest energy that is counted, as in the 2s bands of N, O and F, is left out, so its count can be short.", "Energies are from the valence-band top, and states are counted down to −12 eV, or −17 for Pb 6s. A shell may have gaps between its marks, so its centre is a mean and needn't be a level. Weight in a distant band can pull a mark far out, and the centre too.", "In reality the 5f states of U are much changed by spin–orbit coupling and by correlation, which are left out, so their figures are only a rough guide.", "The shares of the highest filled and the lowest empty state are means over any states that are degenerate with them. Those within 0.3 eV can differ, since a flatter band nearby can outweigh that state.", "The rest of the states lies in shells that aren't named, such as most elements' outer s, or in no orbital, as between the atoms. Most metals' empty p shells aren't projected on, so their neighbours' counts and shares take in part of that weight.", "The d shell of U is wide enough to take in part of the neighbours' states, so its weight in the filled states can be too high.", "These states are calculated without spin–orbit coupling, which would split Pb 6p.", "The remaining notes are on the crystal's structure and ground state.", "Where empty 5f levels set the gap, that in r²SCAN can be far narrower than a hybrid functional's, and we haven't tested it against measurement.", "With spin–orbit coupling a gap in r²SCAN is usually too narrow, so it needn't be nearer the real one than the gap without."], "structure": {"cell": {"a": 5.39, "c": 10.817}, "sites": [["Pb", "2b", 0, 0, 0], ["Pd", "2c", "1/3", "2/3", 0.25], ["U", "2d", "2/3", "1/3", 0.25], ["O", "12i", 0.0104, 0.369, 0.1468]], "relaxed_in": "r²SCAN", "starting_structure": "a calculated one from the Alexandria database"}, "values": {"filled_shells": {"Pb 6s": {"electrons_per_atom": 1.9, "centre_eV": -5.37, "lower_mark_eV": -7.4, "upper_mark_eV": -0.5}, "Pb 6p": {"electrons_per_atom": 0.8, "centre_eV": -3.44, "lower_mark_eV": -5.7, "upper_mark_eV": -1.0}, "Pd 4d": {"electrons_per_atom": 7.9, "centre_eV": -4.06, "lower_mark_eV": -5.9, "upper_mark_eV": -0.8}, "U 6d": {"electrons_per_atom": 1.7, "centre_eV": -4.05, "lower_mark_eV": -6.1, "upper_mark_eV": -1.8}, "U 5f": {"electrons_per_atom": 2.5, "centre_eV": -2.31, "lower_mark_eV": -4.3, "upper_mark_eV": -0.6}, "O 2p": {"electrons_per_atom": 4.6, "centre_eV": -2.94, "lower_mark_eV": -5.4, "upper_mark_eV": -0.9}}, "shares_within_0.3_eV_of_the_valence_band_top_percent": {"O 2p": 55, "Pb 6s": 14, "Pd 4d": 12, "U 5f": 11, "U 6d": 2, "Pb 6p": 1, "the rest": 6}, "shares_within_0.3_eV_of_the_conduction_band_bottom_percent": {"U 5f": 56, "O 2p": 20, "Pd 4d": 18, "Pb 6p": 1, "U 6d": 1, "the rest": 3}, "shares_of_the_highest_filled_state_percent": {"O 2p": 51, "Pb 6s": 19, "U 5f": 13, "Pd 4d": 10, "U 6d": 3, "the rest": 4}, "shares_of_the_lowest_empty_state_percent": {"Pd 4d": 33, "O 2p": 31, "U 5f": 27, "Pb 6p": 3, "U 6d": 1, "the rest": 5}}, "ground_state": {"method": "r²SCAN", "program": "our DFT code", "energy_above_hull_meV_per_atom": 50, "magnetic_order": "none"}, "run_times": {"this_property": ["Our DFT code, r²SCAN single point with density of states (18 atoms, 108 k-points, 720-point k-mesh for the density of states): 38 s on 16 vCPUs (Intel Xeon)."]}}